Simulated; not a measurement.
{"formula": "Ba2Ag6Ga3", "space_group": "P-62m", "property": "optical response and colour of a metal", "method": {"name": "r²SCAN", "program": "dft", "known_error": "In our tests on 21 metals, its reflectance near 633 nm missed the measured one by 4 percentage points in the median, but by 19 to 28 in copper, TiN and AuAl₂, and in an earlier test by 38 in VN."}, "notes": ["The spectrum is that of independent particles, without local fields or spin–orbit coupling. The free electrons' damping isn't calculated, but taken as 0.1 eV. The transitions between bands are smeared by 0.1 eV, and their lifetimes, which would smooth peaks and dips, are left out.", "A reflectance is a flat surface's at normal incidence, and the colour is that of its mirror reflection in daylight. They and ε are means over polarisations. The film is free-standing and has that mean ε, and the sunlight is AM1.5G. The sphere is far smaller than the wavelength, and a value for a range is a mean over photon energy. The dip is the lowest clear local minimum from 390 to 750 nm, and its place is only rough.", "r²SCAN puts the filled d bands of Ag too high, so any transitions from them begin too low, in a true metal by some tenths of an eV.", "The lowest plasmon is taken as the first energy at which ε₁ rises through zero with an ε₂ under 2, or under 5 if that zero is sharp. The strongest peak of energy loss can lie far higher."], "values": {"unscreened_plasma_energy_of_free_electrons_eV": 3.69, "polarisation_of_plasmon_and_onset": "none, as they are those of the mean ε", "lowest_plasmon_eV": 7.99, "interband_onset_eV": null, "reflectance_percent": {"450 nm": 61, "550 nm": 67, "633 nm": 65, "650 nm": 64}, "permittivity_at_633_nm": {"ε1": -11, "ε2": 20}, "dip_in_reflectance": {"wavelength_nm": 410, "reflectance_percent": 54}, "interband_ε2": {"0.5 eV": 71, "0.75 eV": 39, "1 eV": 37, "1.25 eV": 28, "1.5 eV": 22, "2 eV": 19, "3 eV": 6.3, "5 eV": 5.0}, "plasmonic_quality_−ε1/ε2_at_633_nm": 0.55, "colour_CIELAB": {"L*": 85, "a*": -2, "b*": 5, "C*": 6}, "sunlight_absorbed_by_an_opaque_piece_percent": 35, "daylight_through_a_10_nm_film_percent": 29, "width_of_hyperbolic_range_eV": 0.0, "absorption_of_a_small_sphere_in_water_um2_per_um3": {"400 to 700 nm": 24, "700 to 1350 nm": 5.6}, "mean_interband_ε2_from_800_to_2500_nm": 37}, "structure": {"cell": {"a": 8.054, "c": 4.641}, "sites": [["Ba", "2c", "1/3", "2/3", 0], ["Ag", "3f", 0.1981, 0, 0], ["Ag", "3g", 0.7028, 0, 0.5], ["Ga", "3g", 0.3577, 0, 0.5]], "relaxed_in": "r²SCAN", "starting_structure": "a calculated one from the Alexandria database"}, "ground_state": {"method": "r²SCAN", "program": "dft", "energy_above_hull_meV_per_atom": 91, "magnetic_order": "none"}, "notes_on_the_results": {"notes": ["With the transitions between bands, the lowest plasmon lies at 7.99 eV, where the mean ε₁ rises through zero and ε₂, with the free electrons' part, is 1.8. By axis, the lowest plasmons are: 7.98 eV (a zero at 4.15 eV is too damped) across c and none under 8 eV (a zero at 3.00 eV is too damped) along c.", "Up to 8 eV, the mean ε₂ of the transitions between bands has a local peak of 5.3 at 4.9 eV. It is already over 1 at 0.3 eV, the lowest energy that is looked at, so no onset is given. A clear window, in which it stays under 1 just above the plasmon, is looked for only where the plasmon lies under 5 eV.", "At 633 nm, by axis, ε is −15 + 22i across c and −4.1 + 17i along c. Depending on the polarisation, it reflects 70% across c and 56% along c, a contrast of 14 points.", "Between 0.5 and 5 eV, a small sphere of it in water absorbs with its most prominent peak at 3.51 eV, where its cross-section for each volume is 100 μm² per μm³ and ε is −2.7 + 2.8i for the polarisation that absorbs most. The sphere's plasmon needs ε₁ near −3.5 and a small ε₂.", "From 3.01 eV to 3.22 eV, ε₁ is negative for one polarisation and positive for another, and that is the widest of several such stretches. But to count as hyperbolic it has to be larger in size than ε₂ in both, and no such range is 0.05 eV wide. Within that stretch it comes nearest at 3.12 eV, where ε is −5.9 + 4.8i across c and 0.68 + 9.2i along c."]}, "run_times": {"this_property": ["r²SCAN single point with independent-particle optics (11 atoms, 360 k-points, 171 bands, k·p interpolation between the k-points): 3.3 min on 4 vCPUs (Intel Xeon)."]}}